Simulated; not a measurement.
{"formula": "ZrGeF6", "space_group": "P2/c", "property": "refractive index and optical absorption", "method": {"name": "r²SCAN+rVV10 by independent particles, moved to HSE06's gap, without excitons, local fields, phonons or spin–orbit coupling", "program": "dft", "known_error": "In our tests on 54 crystals with direct gaps over 1.2 eV, it missed the refractive index measured below the gap by 3% on average, while Abbe numbers were about a quarter too high, and absorption near the edge was often only half the measured."}, "notes": ["Local fields would lower the index and the absorption most for light polarised perpendicular to its layers. In our tests on four layered semiconductors, that index less the one within the layers was 0.2 to 0.6 too high, so a large birefringence may be half the real one, and a small one many times too small or of the wrong sign.", "The onsets rest on HSE06's gap, which is too narrow in such halides, and leave out excitons, which lower a real edge and so take back part of that error. In our tests on five, that gap lay from 1.5 eV under the measured edge of absorption to 0.3 above it.", "Coordinates of k are in the reciprocal axes of the conventional cell.", "The remaining notes are on the crystal's structure and ground state.", "The gap of a halide in r²SCAN+rVV10 is typically 25 to 35% too narrow, by our tests."], "values": {"refractive_index_at_long_wavelengths": 1.68, "electronic_permittivity": 2.83, "refractive_index_at_589_nm": 1.71, "refractive_index_at_589_nm_by_polarisation": {"along b": 1.68, "at 8° from a": 1.7, "nearly perpendicular to the ab plane": 1.74}, "birefringence_at_long_wavelengths": 0.053, "birefringence_at_589_nm": 0.058, "abbe_number": 44, "onset_of_direct_absorption_at_1_per_μm_eV": 5.94, "onset_above_band_gap_eV": 0.13, "onset_of_direct_absorption_at_10_per_μm_eV": 6.15, "direct_absorption_at_589_nm_per_μm": 0, "efficiency_of_an_ideal_solar_cell_0.5_μm_thick_by_direct_absorption_percent": 0.0}, "structure": {"cell": {"a": 6.422, "b": 5.195, "c": 7.114, "beta": 118.74}, "sites": [["Zr", "2e", 0, 0.0363, 0.25], ["Ge", "2f", 0.5, 0.5902, 0.25], ["F", "4g", 0.105, 0.1963, 0.0173], ["F", "4g", 0.2424, 0.3112, 0.4174], ["F", "4g", 0.3256, 0.15, 0.8053]], "relaxed_in": "r²SCAN+rVV10", "starting_structure": "a guess, made by putting other elements into another crystal's structure, and relaxing or resizing it with learned potentials"}, "ground_state": {"method": "r²SCAN+rVV10", "program": "dft", "energy_above_hull_meV_per_atom": 18, "magnetic_order": "none"}, "notes_on_the_results": {"notes": ["Every transition is moved up by 1.00 eV, which makes the least direct gap 5.88 eV, as in HSE06. The band gap in HSE06 is 5.80 eV, and without phonons nothing is absorbed between the two.", "The transition across r²SCAN+rVV10's least direct gap, at the zone-boundary point k = (0.5, 0.5, 0), is forbidden or nearly so: its Kane energy 2|p|²/m is under 0.01 eV. The first transition at that point whose mean Kane energy is 1 eV or more lies 1.33 eV higher.", "Some polarisation reaches 1 per μm at 5.90 eV, and at 5.99 eV all of them do, a spread of 0.09 eV. The first polarisation lies nearly perpendicular to the ab plane and the last at 20° from a, 76° apart.", "Up to 13 eV, the mean ε₂, smoothed, has peaks of 3.6 at 7.4 eV and 3.6 at 10.6 eV.", "The remaining notes are on the crystal's structure and ground state.", "An estimate puts this formula's other structure higher. It rests on a stored DFT result in the DFT code's r²SCAN, shifted by a fit to the scale of the DFT code's r²SCAN+rVV10. Only the shift depends on a structure that a learned potential relaxed."]}, "run_times": {"this_property": ["HSE06 single point with band energies (16 atoms, 30 k-points, bands at 8 k-points): 18 s on 16 vCPUs (AMD EPYC).", "r²SCAN+rVV10 single point with independent-particle optics, 2 runs (16 atoms, 100 k-points): 48 s (1 k-point for the optics, 40 empty bands) and 5.0 min (57 empty bands) on 4 vCPUs (AMD EPYC).", "Together these used 28 vCPU-minutes."]}}